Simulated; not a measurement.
{"formula": "NaNi2IO6", "space_group": "R3", "property": "Bader charges", "method": {"name": "r²SCAN+U (U = 2.4 eV on Ni), with Bader's analysis of the density", "program": "our DFT code", "known_error": "In our tests on over 100 crystals, our DFT code's and VASP's mean charges of an element differed by 0.01 e in the median, and by about 0.3 e at most, in perchlorates, where our DFT code's match a calculation with all the electrons."}, "notes": ["A Bader charge is not an oxidation state: in a salt it's usually smaller, and in an alloy it also counts how the atoms share the space.", "Our own script averages the atoms' charges, and gives any maximum of the density on a bond between two like atoms of a non-metal or metalloid to those atoms.", "The values leave out spin–orbit coupling.", "The remaining notes are on the crystal's structure and ground state.", "In our tests on oxides of divalent Mn or Ni, the gap in r²SCAN with a U was mostly too narrow, by up to 1.8 eV.", "r²SCAN+U can choose the wrong magnetic order, or give one to a crystal that really has none."], "values": {"mean_charges_e": {"Na": 0.88, "Ni": 1.35, "I": 3.57, "O": -1.19}, "mean_basin_volumes_Å3": {"Na": 7.3, "Ni": 9.3, "I": 8.6, "O": 12.8}}, "structure": {"cell": {"a": 5.193, "c": 14.294}, "sites": [["Na", "3a", 0, 0, 0], ["Ni", "3a", 0, 0, 0.2016], ["Ni", "3a", 0, 0, 0.7139], ["I", "3a", 0, 0, 0.5183], ["O", "9b", 0.0258, 0.3496, 0.1163], ["O", "9b", 0.0689, 0.6993, 0.2688]], "relaxed_in": "r²SCAN+U (U = 2.4 eV on Ni)", "starting_structure": "a calculated one from the Alexandria database"}, "ground_state": {"method": "r²SCAN+U", "program": "our DFT code", "energy_above_hull_meV_per_atom": 0, "magnetic_order": "ferrimagnetic"}, "notes_on_the_results": {"notes": ["The remaining notes are on the crystal's structure and ground state.", "Its opposed Ni moments are equal, as in an antiferromagnet, and it counts as ferrimagnetic only because no symmetry relates their sites."]}, "run_times": {"this_property": ["Our DFT code, r²SCAN+U single point with Bader charges (10 atoms, 7×7×7 k-mesh, spin-polarised): 69 s on 4 vCPUs (Intel Xeon)."]}}